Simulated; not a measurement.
{"series": "Exchange of hydroxide, oxide or water for H₄SiO₄, to give W(VI) with 2 × silicate, at a net charge of q", "what_changes": "the net charge q, by protons", "about": "These values are gathered from the members' own records, and the series may have further members that aren't given here. A pair of members is compared in the methods that have both. The methods disagree on it if two put it in opposite orders, each by more than any stated margin, and it's otherwise too close to tell if one is within that margin. Signs are counted likewise. A percentage is null where the mean size is within the margin. Agreement between methods doesn't show that they're right.", "quantities": [{"quantity": "log₁₀ K of exchange, with 12 outer waters", "methods_and_checks": ["Single points in def2-TZVPD and SMD water, with any CCSD(T) in a local approximation (DLPNO) and near its basis limit, on B3LYP-D4's structures and vibrations of the lowest forms that a learned potential proposed, at 25 °C. Any CCSD(T) has ωB97M-V's outer waters. All methods share their arrangements, which scatter by about 6 kJ/mol a solute, so small differences between members may be chance. We found too few measured constants of this sort to check it. As a rough guide, this is the check of our binding constants. Against 553 binding constants that were measured, or follow from measured constants, ωB97M-V's values with 12 outer waters were 2.5 powers of ten off on average (50% of their mean size), with a mean error of +1.8."], "members": [{"member": "q = 0", "note": "[WO₂(H₃SiO₄)(OH)(H₂O)₂] + H₄SiO₄ ⇌ [WO₂(H₃SiO₄)₂(H₂O)₂] + H₂O.", "ωB97M-V": 0.9, "PBE0-D3(BJ)": -0.1, "r²SCAN-D4": -1.1}, {"member": "q = −1", "note": "[WO₃(H₃SiO₄)]⁻ + H₄SiO₄ + H₂O ⇌ [WO₂(H₃SiO₄)₂(OH)(H₂O)]⁻.", "ωB97M-V": -0.5, "PBE0-D3(BJ)": -5.2, "r²SCAN-D4": -3.0}, {"member": "q = −2", "note": "[WO₃(H₂SiO₄)(H₂O)]²⁻ + H₄SiO₄ ⇌ [WO₂(H₂SiO₄)(H₃SiO₄)(OH)(H₂O)]²⁻.", "ωB97M-V": 3.9, "PBE0-D3(BJ)": 3.5, "r²SCAN-D4": 3.4}], "agreement": {"margin": 0.5, "all methods": {"on_each_member's_sign": {"agree": 1, "disagree": 1, "too_close_to_tell": 1}, "on_each_pair's_order": {"agree": 3, "disagree": 0}}, "PBE0-D3(BJ) against ωB97M-V": {"on_each_member's_sign": {"agree": 1, "disagree": 0, "too_close_to_tell": 2}, "on_each_pair's_order": {"agree": 3, "disagree": 0}, "mean_difference": -2.03, "mean_absolute_difference_as_percent_of_the_mean_size": 115.1, "mean_absolute_difference_in_changes_between_members_as_percent_of_their_mean_size": 97.7}, "r²SCAN-D4 against ωB97M-V": {"on_each_member's_sign": {"agree": 1, "disagree": 1, "too_close_to_tell": 1}, "on_each_pair's_order": {"agree": 3, "disagree": 0}, "mean_difference": -1.67, "mean_absolute_difference_as_percent_of_the_mean_size": 94.3, "mean_absolute_difference_in_changes_between_members_as_percent_of_their_mean_size": 45.5}}}, {"quantity": "log₁₀ K of exchange, with no outer waters", "methods_and_checks": ["Single points in def2-TZVPD and SMD water, with any CCSD(T) in a local approximation (DLPNO) and near its basis limit, on B3LYP-D4's structures and vibrations of the lowest forms that a learned potential proposed, at 25 °C. Each species' form was chosen by ωB97M-V, allowing for outer waters, and so needn't be its lowest without them, or in another method. We found too few measured constants of this sort to check it. As a rough guide, this is the check of our binding constants. Against 553 binding constants that were measured, or follow from measured constants, ωB97M-V's values with no outer waters were 9.3 powers of ten off on average (185% of their mean size), with a mean error of +9.3.", {"for": ["q = −1"], "about": "The local approximation can err more for a metal's oxo ions than for other species. On seven such reactions it was within 0.04 eV of canonical CCSD(T) for four, and off by 1.0, 2.2 and 2.3 powers of ten for the rest, the last being for HMnO₄'s pKa with no outer waters, which it puts at −2.0 against the canonical −4.3 (about 50% off)."}], "members": [{"member": "q = 0", "note": "[WO₂(H₃SiO₄)(OH)(H₂O)₂] + H₄SiO₄ ⇌ [WO₂(H₃SiO₄)₂(H₂O)₂] + H₂O.", "ωB97M-V": 0.3, "PBE0-D3(BJ)": 0.6, "r²SCAN-D4": 0.2, "LC-ωPBE-D3(BJ)": 0.7}, {"member": "q = −1", "note": "[WO₃(H₃SiO₄)]⁻ + H₄SiO₄ ⇌ [WO₂(H₃SiO₄)₂(OH)]⁻.", "ωB97M-V": -0.2, "PBE0-D3(BJ)": -0.8, "r²SCAN-D4": 0.3, "LC-ωPBE-D3(BJ)": 0.0}, {"member": "q = −2", "note": "[WO₃(H₂SiO₄)]²⁻ + H₄SiO₄ + H₂O ⇌ [WO₂(H₂SiO₄)(H₃SiO₄)(OH)(H₂O)]²⁻.", "ωB97M-V": 1.3, "PBE0-D3(BJ)": 0.7, "r²SCAN-D4": 2.8, "LC-ωPBE-D3(BJ)": 1.3}]}, {"quantity": "the product's shortest bond from the centre to that ligand, in Å", "methods_and_checks": ["B3LYP-D4 in C-PCM water, with no outer waters. Each species' form was chosen by ωB97M-V, allowing for outer waters, and so needn't be its lowest without them, or in another method."], "members": [{"member": "q = 0", "note": "In [WO₂(H₃SiO₄)₂(H₂O)₂].", "B3LYP-D4": 1.937}, {"member": "q = −1", "note": "In [WO₂(H₃SiO₄)₂(OH)]⁻.", "B3LYP-D4": 1.985}, {"member": "q = −2", "note": "In [WO₂(H₂SiO₄)(H₃SiO₄)(OH)(H₂O)]²⁻.", "B3LYP-D4": 1.943}]}]}